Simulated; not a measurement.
{"formula": "Rh5B2", "space_group": "C2/c", "property": "Bader charges", "method": {"name": "r²SCAN, with Bader's analysis of the density", "program": "our DFT code", "known_error": "In our tests on over 100 crystals, our DFT code's and VASP's mean charges of an element differed by 0.01 e in the median, and by about 0.3 e at most, in perchlorates, where our DFT code's match a calculation with all the electrons."}, "notes": ["Sites are numbered by element in the order of the structure's list, and are given only where an element's atoms differ by 0.05 e or more.", "A Bader charge is not an oxidation state: in a salt it's usually smaller, and in an alloy it also counts how the atoms share the space.", "Our own script averages the atoms' charges, and gives any maximum of the density on a bond between two like atoms of a non-metal or metalloid to those atoms.", "Electrons between the atoms, as in an electride, count as an atom's unless the density has a maximum there."], "structure": {"cell": {"a": 12.402, "b": 4.891, "c": 5.424, "beta": 97.07}, "sites": [["Rh", "4e", 0, 0.0784, 0.25], ["Rh", "8f", 0.0952, 0.4, 0.9181], ["Rh", "8f", 0.2171, 0.0626, 0.3113], ["B", "8f", 0.1115, 0.1992, 0.5743]], "relaxed_in": "r²SCAN", "starting_structure": "a calculated one from the Alexandria database"}, "values": {"mean_charges_e": {"Rh": -0.05, "B": 0.12}, "charges_of_unlike_sites_e": {"Rh1": -0.09, "Rh2": -0.04, "Rh3": -0.04}, "mean_basin_volumes_Å3": {"Rh": 13.8, "B": 6.4}}, "ground_state": {"method": "r²SCAN", "program": "our DFT code", "energy_above_hull_meV_per_atom": 36, "magnetic_order": "none"}, "run_times": {"this_property": ["Our DFT code, r²SCAN single point with Bader charges (14 atoms, 540 k-points): 25 s on 16 vCPUs (AMD EPYC)."]}}